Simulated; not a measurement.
{"formula": "Mg2In2Sn3", "space_group": "Cmmm", "property": "electric field gradients and quadrupole couplings", "method": {"name": "r²SCAN", "program": "dft", "known_error": "In our tests on 74 crystals, 83 quadrupole couplings of various elements lay typically 10% from the measured ones, and within 25% four times in five, though small ones can be far off."}, "notes": ["The gradients are for atoms at rest. Vzz is the tensor's principal value of largest size. A coupling is the size of eQVzz/h, for the isotope's tabulated quadrupole moment Q (Stone, IAEA, INDC(NDS)-0833, 2021). A site's number counts its element's sites in the structure's order.", "Spin–orbit coupling is left out, which can move the gradients at and beside In and Sn. In our tests it moved some heavy elements' by next to nothing, and Bi's in Bi₂Se₃ by over half.", "The remaining notes are on the crystal's structure and ground state.", "r²SCAN puts grey tin, the reference for Sn, about 0.1 eV per atom too far below white tin, the metal (against the real difference in Mehl et al., arXiv:2010.07168). So a metal's formation energy can be about 0.1 eV too high for each Sn atom, as our fit to measured intermetallics also finds, with a wide scatter. That changes its energy above the hull only where elemental Sn is a competing phase."], "caution": "Some of these results are doubtful; see the notes after them.", "values": {"sites": {"Mg": {"Vzz_1e21_V_per_m2": 0.78, "asymmetry": 0.19, "isotope": "25Mg", "quadrupole_coupling_size_MHz": 3.76, "highest_NQR_line_MHz": 1.12}, "In": {"Vzz_1e21_V_per_m2": -5.31, "asymmetry": 0.03, "Vzz_axis": "along a", "isotope": "115In", "quadrupole_coupling_size_MHz": 99.1, "highest_NQR_line_MHz": 16.5}, "Sn1": {"Vzz_1e21_V_per_m2": -2.52, "asymmetry": 0.6}, "Sn2": {"Vzz_1e21_V_per_m2": -5.31, "asymmetry": 0.29}}}, "structure": {"cell": {"a": 4.446, "b": 24.134, "c": 3.271}, "sites": [["Mg", "4i", 0, 0.1446, 0], ["In", "4j", 0, 0.2916, 0.5], ["Sn", "2a", 0, 0, 0], ["Sn", "4j", 0, 0.4236, 0.5]], "relaxed_in": "r²SCAN", "starting_structure": "a calculated one from the Alexandria database"}, "ground_state": {"method": "r²SCAN", "program": "dft", "energy_above_hull_meV_per_atom": 144, "magnetic_order": "none"}, "notes_on_the_results": {"notes": ["By Löwdin's projections, In's p orbital along the axis of Vzz holds 0.89 electrons, and the two across it 0.74 each on average. These counts move charge from anions to cations, so they compare only between sites with like neighbours, and to about 0.03 electron. In our tests an imbalance of under 0.2 electron followed the gradient poorly.", "At Mg, Sn1 and Sn2, a coarser mesh of k-points may change the gradient by up to a quarter, or by 0.04 × 10²¹ V/m² where it is small."]}, "run_times": {"this_property": ["r²SCAN single point with electric field gradients, 2 runs (7 atoms): 11 s (1,120 k-points) and 15 s (2,240 k-points) on 16 vCPUs (AMD EPYC).", "r²SCAN single point (7 atoms, 480 k-points): 29 s on 4 vCPUs (AMD EPYC).", "Together these used 8.9 vCPU-minutes."]}}